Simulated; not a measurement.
{"formula": "Mn2Au8Ga", "space_group": "C2/m", "property": "Bader charges", "method": {"name": "r²SCAN, with Bader's analysis of the density", "program": "our DFT code", "known_error": "In our tests on over 100 crystals, our DFT code's and VASP's mean charges of an element differed by 0.01 e in the median, and by about 0.3 e at most, in perchlorates, where our DFT code's match a calculation with all the electrons."}, "notes": ["Sites are numbered by element in the order of the structure's list, and are given only where an element's atoms differ by 0.05 e or more.", "A Bader charge is not an oxidation state: in a salt it's usually smaller, and in an alloy it also counts how the atoms share the space.", "Our own script averages the atoms' charges, and gives any maximum of the density on a bond between two like atoms of a non-metal or metalloid to those atoms.", "Electrons between the atoms, as in an electride, count as an atom's unless the density has a maximum there.", "The values leave out spin–orbit coupling.", "The remaining notes are on the crystal's structure and ground state.", "r²SCAN can give a metal moments that are too large, or that the real one lacks, and can choose the wrong order."], "caution": "The crystal's structure or ground state is in some doubt; see the notes after the results.", "values": {"mean_charges_e": {"Mn": 1.04, "Au": -0.35, "Ga": 0.7}, "charges_of_unlike_sites_e": {"Au1": -0.41, "Au2": -0.32, "Au3": -0.41, "Au4": -0.24}, "mean_basin_volumes_Å3": {"Mn": 11.1, "Au": 18.9, "Ga": 13.0}}, "structure": {"cell": {"a": 14.541, "b": 4.15, "c": 6.492, "beta": 107.37}, "sites": [["Mn", "4i", 0.2776, 0, 0.3576], ["Au", "4i", 0.0984, 0, 0.4453], ["Au", "4i", 0.1789, 0, 0.9101], ["Au", "4i", 0.3566, 0, 0.8076], ["Au", "4i", 0.4556, 0, 0.2726], ["Ga", "2a", 0, 0, 0]], "relaxed_in": "r²SCAN", "starting_structure": "a calculated one from the Alexandria database"}, "ground_state": {"method": "r²SCAN", "program": "our DFT code", "energy_above_hull_meV_per_atom": 45, "magnetic_order": "antiferromagnetic"}, "notes_on_the_results": {"notes": ["The remaining notes are on the crystal's structure and ground state.", "Against the structure on which the magnetic orders were first compared, the lowest one's relaxation strains the crystal by up to 1.4% and shifts atoms by up to 0.11 Å."]}, "run_times": {"this_property": ["Our DFT code, r²SCAN single point with Bader charges (22 atoms, 288 k-points, spin-polarised): 1.8 min on 16 vCPUs (AMD EPYC)."]}}